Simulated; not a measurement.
{"formula": "Pr3RuO7", "space_group": "Amm2", "property": "surface energy and band edges", "of": {"face": "(0 1 1)", "terminations": ["O, with 2 O at 0.14 Å and Pr at 0.38 Å beneath it as cut", "2 O, with O at 0.16 Å and O at 0.51 Å beneath it as cut"]}, "method": {"name": "r²SCAN on a slab", "program": "our DFT code"}, "notes": ["The cut breaks 9.9 Pr–O (2.33 to 2.59 Å) and 4.0 Ru–O (1.99 Å) bonds per nm², for the two new faces together.", "The slab's two sides differ, so its energy and stress are their means, and any pair of numbers is in the order of the terminations.", "The slab is bare and stoichiometric. A learned potential (PET-OMat) chose its cut.", "The remaining notes are on the crystal's structure and ground state.", "Pr is calculated as trivalent, with its 4f electrons held in the core, so their moment and levels are left out. Its PAW file is pslibrary's, regenerated with an added f projector that was set by agreement with VASP.", "Pr's filled 4f level can really lie above the anions' bands, and narrow the gap greatly.", "r²SCAN can choose the wrong magnetic order, or give one to a crystal that really has none."], "caution": "Some of these results are doubtful; see the notes after them.", "structure": {"cell": {"a": 7.563, "b": 11.047, "c": 7.537}, "sites": [["Pr", "4c", 0.2476, 0, 0], ["Pr", "4d", 0, 0.2177, 0.3402], ["Pr", "4e", 0.5, 0.2241, 0.7189], ["Ru", "4c", 0.2515, 0, 0.533], ["O", "2a", 0, 0, 0.4578], ["O", "2b", 0.5, 0, 0.6184], ["O", "4d", 0, 0.1329, 0.058], ["O", "4e", 0.5, 0.1306, 0], ["O", "8f", 0.2107, 0.124, 0.7196], ["O", "8f", 0.2938, 0.1259, 0.3618]], "relaxed_in": "r²SCAN", "starting_structure": "a measured one from the Crystallography Open Database", "slab": {"atoms": 132, "thickness_A": 18.7, "surface_cell": {"a": 10.09, "b": 10.09, "gamma": 97.0}}}, "values": {"mean_surface_energy_J_per_m2": null, "ionisation_energy_eV": null, "electron_affinity_eV": null}, "ground_state": {"method": "r²SCAN", "program": "our DFT code", "energy_above_hull_meV_per_atom": 0, "magnetic_order_without_4f_moments": "antiferromagnetic"}, "notes_on_the_results": {"notes": ["As cut, the slab has an electric field inside, from a polar cut or from charge that passes between its sides, and it wasn't relaxed. Another termination of this face needn't have one. Such a field tilts a slab's levels, and makes its energy depend on its thickness. So its figures are unreliable, and none is given as a value.", "The remaining notes are on the crystal's structure and ground state.", "The crystal's relaxation began in space group Cmcm with 22 atoms in the primitive cell, and didn't keep that symmetry.", "The pattern of the opposed spins is in doubt, since the order that was lowest in rougher runs seems to lack a change of structure by which the ground state gained.", "Without a U, the gap in r²SCAN of a compound with moments on an open d shell can be several times too narrow.", "The ground state leaves out spin–orbit coupling, which is strong on Ru, and can change or remove the moments, and with them the order and any gap."], "on_the_method": {"known_error": "None applies, since it gives no value."}}, "run_times": {"this_property": ["The learned potential PET-OMat, first guess at the structure, which DFT may not use (44 atoms): 14 s on 4 vCPUs (AMD EPYC).", "The learned potential PET-OMat, screening and relaxations of candidate slabs, 5 runs: from 89 s (at most 96 atoms, 1 face) to 9.8 min (at most 200 atoms, 8 faces) on 16 vCPUs, summing to 19 min.", "Our DFT code, r²SCAN single point, 22 runs (spin-polarised): from 31 s (44 atoms, 16 k-points) to 23 min (264 atoms, 6 k-points, cell with vacuum) on 16 vCPUs, summing to 2.2 h.", "Our DFT code, r²SCAN single point, 8 runs (spin-polarised): from 5.3 min (44 atoms, 378 k-points) to 84 min (264 atoms, 20 k-points, cell with vacuum) on 32 vCPUs, summing to 4.3 h.", "Our DFT code, r²SCAN relaxation in a fixed cell, 6 runs (spin-polarised, cell with vacuum): from 3.1 min (88 atoms, 6 k-points, 8 steps) to 11 min (176 atoms, 4 k-points, 10 steps) on 16 vCPUs (AMD EPYC), summing to 42 min.", "Our DFT code, r²SCAN relaxation in a fixed cell, 4 runs (spin-polarised, cell with vacuum): from 10 min (132 atoms, 24 k-points, 9 steps) to 73 min (264 atoms, 9 k-points, 8 steps) on 32 vCPUs, summing to 1.9 h.", "Our DFT code, r²SCAN single point with band energies, 2 runs (spin-polarised): 25 s (44 atoms, 12 k-points, bands at 1 k-point) and 8.2 min (132 atoms, 15 k-points, bands at 17 k-points, cell with vacuum) on 16 vCPUs (AMD EPYC).", "Our DFT code, r²SCAN single point with band energies, 3 runs (spin-polarised, cell with vacuum): from 28 min (264 atoms, 6 k-points, bands at 14 k-points) to 66 min (264 atoms, 20 k-points, bands at 14 k-points) on 32 vCPUs (Intel Xeon), summing to 2.1 h.", "Our DFT code, HSE06 single point with band energies (44 atoms, 12 k-points, bands at 3 k-points, spin-polarised): 9.3 min on 32 vCPUs (AMD EPYC).", "Our DFT code, HSE06 single point, unfinished (88 atoms, 6 k-points, spin-polarised, cell with vacuum): 8.3 h on 32 vCPUs (AMD EPYC).", "Together these used 591 vCPU-hours.", "These runs were for 7 cuts of its faces together."]}}